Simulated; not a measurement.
{"formula": "MnPtSi", "space_group": "Pnma", "property": "magnetocrystalline anisotropy and orbital moments", "method": {"name": "r²SCAN with spin–orbit coupling, in the projected form, by second variation, summed by tetrahedra, without the spins' canting", "program": "dft", "known_error": "On 20 ferromagnetic metals in our tests, given their measured structures and orders, it had the measured easy direction for 16 and the anisotropy constant within a factor of two for 10, but another order can reverse its sign. r²SCAN has no unique form for spins that can tilt. On 60 random magnets with small cells, in the DFT code but with smearing, older PAW data and coarser k-meshes, the spin–orbit part in its multicollinear form, which we trust less, differed from the projected form's by a median of 21%, and had the other sign for 6."}, "notes": ["The anisotropy field is 2K/M, the magnetic hardness is √(K/μ₀M²), and the bound on the energy product is for a coercivity as large as that field.", "With so heavy an element, second variation can be a third off a self-consistent result.", "The anisotropy is for 0 K, and includes the dipolar energy. We haven't tested the orbital moments against measurements.", "The remaining notes are on the crystal's structure and ground state.", "r²SCAN can give a metal moments that are too large, or that the real one lacks, and can choose the wrong order.", "r²SCAN's large moments on Mn made several metals' volumes over 5% too large in our tests."], "structure": {"cell": {"a": 6.271, "b": 3.808, "c": 7.28}, "sites": [["Mn", "4c", 0.027, 0.25, 0.1678], ["Pt", "4c", 0.1558, 0.25, 0.5666], ["Si", "4c", 0.2631, 0.25, 0.8761]], "relaxed_in": "r²SCAN", "starting_structure": "a calculated one from the Open Quantum Materials Database"}, "values": {"anisotropy_constant_MJ_per_m3": 0.71, "anisotropy_energy_meV_per_magnetic_atom": 0.19, "easy_axis": "c", "hard_axis": "a", "direction_is_clear_of_the_k_point_error": true, "anisotropy_field_T": 1.9, "magnetic_hardness_parameter": 1.0, "bound_on_the_energy_product_kJ_per_m3": 177, "spin_magnetisation_T": 0.94, "orbital_moments_μB": {"spins along c": {"Mn": 0.02, "Pt": -0.001, "Si": -0.004}, "spins along b": {"Mn": 0.026, "Pt": 0.003, "Si": -0.003}}}, "measured": ["Measured: saturation moment per atom 0.9667 μB (powder, in a saturating field, 1.8 K, SQUID magnetometry)."], "ground_state": {"method": "r²SCAN", "program": "dft", "energy_above_hull_meV_per_atom": 0, "magnetic_order": "ferromagnetic"}, "notes_on_the_results": {"notes": ["Spin–orbit coupling is added to the collinear state by second variation. In r²SCAN the spin moments within atomic spheres are Mn 3.69, Si −0.11 μB.", "The easiest direction is c. Spins along b cost 0.192 meV per magnetic atom more, and along a, the hardest, 0.419. The barrier between the first two is K = 0.71 MJ/m³, to within about 0.08 from the k-points and how they are summed.", "In meV per magnetic atom, the energy along b less that along c is made of +0.226 from spin–orbit coupling in second variation with smearing, −0.034 from removing the smearing and +0.000 from the dipolar fields between the atoms (without a sample's shape). Half the change in each element's spin–orbit energy is Mn −0.187, Pt +0.441, Si −0.004. That splits what two elements cause together equally between them, and would add up to the first part if second order were exact.", "Orbital moments are means over a site's atoms, projected on orthogonalised (Löwdin) atomic orbitals, in second variation, and positive where parallel to the atom's spin.", "The dipolar part is summed over the spin density of the run without spin–orbit coupling. It leaves out each atom's field on itself, taking an atom to be all the points that lie nearest to it.", "In its projected form, r²SCAN sees the spin density only along the direction that is being tested, so a tilt of the spins away from that direction has no exchange field. Symmetry lets the spins cant when they lie along some of these directions. The projected form leaves out the energy of that canting, which can exceed the whole anisotropy, and reverse its sign.", "The finest k-mesh has 6,750 points. The directions' energies are summed on it by tetrahedra, which have no smearing but converge more slowly with the k-mesh. The density, the spin and orbital moments and the elements' shares have a Gaussian smearing of 0.1 eV. The PAW data and the cutoff, of 627 eV, are the defaults of the DFT code."]}, "run_times": {"this_property": ["r²SCAN single point (12 atoms, 250 k-points, spin-polarised): 89 s on 4 vCPUs (Intel Xeon).", "NumPy and SciPy, dipolar sum over the spin density: 15 s on 4 vCPUs (Intel Xeon).", "r²SCAN single point with force-theorem magnetic anisotropy, continued from the converged state, 2 runs (12 atoms, 250 k-points, spin-polarised): 18 min (2,000-point k-mesh for the non-self-consistent bands) and 33 min (6,750-point k-mesh for the non-self-consistent bands) on 4 vCPUs (Intel Xeon).", "Together these used 3.5 vCPU-hours."]}}